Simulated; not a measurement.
{"formula": "Rb2Pd3Se4", "space_group": "Fddd", "property": "electronic permittivity and Born charges", "method": {"name": "HSE06 perturbation theory, with the ions held, on the structure from r²SCAN+rVV10", "program": "dft", "known_error": "In our tests of HSE06 on 19 crystals without moments, the electronic permittivity was typically 2% from the measured one, and at worst 35% too low."}, "notes": ["The indices and the reflectance, at normal incidence, hold well below the gap and above the vibrations, and the polarisability is by Clausius and Mossotti's relation. A single permittivity is a mean over directions, and the single index and the reflectance follow from the mean electronic permittivity. The principal indices are listed lowest first, and the birefringence is their spread.", "Tensors have x along a and y in the plane of a and b, and a Born tensor is that of the atom at its site's listed position, with a row for each direction of the field. An element's sites are numbered in the structure's order.", "The structure's stability wasn't tested in HSE06."], "caution": "Some of these results are doubtful; see the notes after them.", "values": {"electronic_permittivity": 6.63, "refractive_index": 2.57, "principal_refractive_indices": [2.321, 2.68, 2.704], "birefringence": 0.383, "reflectance_below_the_gap": 0.194, "electronic_polarisability_Å3_per_formula_unit": 36.7, "electronic_permittivity_tensor": [[7.31, 0, 0], [0, 7.18, 0], [0, 0, 5.39]], "born_charges_e": [{"site": "Rb", "mean": 1.45, "tensor": [[1.55, -0.08, 0], [-0.09, 1.46, 0], [0, 0, 1.33]]}, {"site": "Pd1", "mean": 0.47, "tensor": [[-0.39, 0, 0], [0, 1.24, 0], [0, 0, 0.57]]}, {"site": "Pd2", "mean": 0.48, "tensor": [[0.87, -0.66, 0], [-0.66, 0.05, 0], [0, 0, 0.54]]}, {"site": "Se", "mean": -1.08, "tensor": [[-1.11, 0.01, -0.15], [0.01, -1.06, 0.07], [-0.16, 0.03, -1.08]]}]}, "structure": {"origin_choice": 2, "cell": {"a": 6.36, "b": 11.051, "c": 26.861}, "sites": [["Rb", "16g", 0.125, 0.125, 0.5502], ["Pd", "8a", 0.125, 0.125, 0.125], ["Pd", "16g", 0.125, 0.125, 0.3746], ["Se", "32h", 0.1217, 0.2914, 0.0637]], "relaxed_in": "r²SCAN+rVV10", "starting_structure": "a calculated one from the Materials Project"}, "ground_state": {"method": "r²SCAN+rVV10", "program": "dft", "energy_above_hull_meV_per_atom": 0, "magnetic_order": "none"}, "notes_on_the_results": {"notes": ["Those differ slightly, which adds to the error of any difference between the runs, and can by itself fail a check.", "The field's k-mesh was a little too coarse. So HSE06's response is corrected by two thirds of the change that r²SCAN shows from that mesh to a converged one, since HSE06's electronic permittivity changed by about that share in our tests. Uncorrected, the mean electronic permittivity is 6.49.", "Where the gap without exact exchange is narrow or closed, as it is here, HSE06's electronic permittivity can be far off.", "The remaining notes are on the crystal's structure and ground state.", "At its size, the gap in r²SCAN+rVV10 is typically 20 to 40% too narrow, by our tests, and can be under half the real one."]}, "run_times": {"this_property": ["HSE06 single point (18 atoms, 20 k-points): 51 s on 16 vCPUs (Intel Xeon).", "HSE06 DFPT permittivity and Born charges with their ground state (18 atoms, 20 k-points): 44 min on 32 vCPUs (Intel Xeon).", "r²SCAN DFPT permittivity and Born charges with their ground state (18 atoms, 20 k-points): 5.5 min on 16 vCPUs (Intel Xeon).", "r²SCAN DFPT permittivity and Born charges with their ground state (18 atoms, 75 k-points, further k-points of its own for the field's response): 32 s on 16 vCPUs (AMD EPYC).", "Together these used 25 vCPU-hours."]}}